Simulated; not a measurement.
{"film": "RuAl", "face": "RuAl(110)", "precursor": "RuCl4", "co_reactants": ["Al(CH3)3", "H2"], "about": "A calculated cycle of thermal atomic layer deposition (ALD), in growth on one face of the film itself, so it says nothing of nucleation on another material. Its values are calculated, and use a measurement only where they say so. The precursor and the process may never have been tried, and volatility wasn't calculated. * marks an adsorbed species, (g) a gas and (s) a solid. Formulas show which atoms are joined, and no multiple bonds.", "caveat": "In rev-vdW-DF2's tests of this slab with Cl, CO and an adatom, a finer k-mesh than the energies' moved an energy of adsorption by up to 0.007 eV (0.4%), a wider cell (where the site was the same) by 0.01 eV (0.6%), and more held layers by 0.05 eV (2.7%), where the percentages are of those energies' mean size. The clean slab has no moment in rev-vdW-DF2, but r²SCAN+rVV10 has a magnetic state that is 1 meV an atom lower, which isn't used.", "series": ["Thermal ALD on RuAl(110) with Al(CH3)3 and then H2, in which the metal's precursor changes", "Thermal ALD on RuAl(110) from RuCl4, in which the co-reactant changes", "Thermal ALD from RuCl4 and Al(CH3)3 and then H2, in which the film or its face changes"], "conditions": "RuCl4 at 10 Pa for 2 s, then Al(CH3)3 at 100 Pa for 10 s, then H2 at 100 Pa for 10 s, each followed by 5 s in vacuum. Single RuCl4 units are in equilibrium with larger molecules, which are taken to land as such units with no barrier. Single Al(CH3)3 units are in equilibrium with larger molecules, which are taken to land as such units with no barrier.", "method": {"slab": "The slab was cut from the crystal at rev-vdW-DF2's lattice (a = 2.993 Å), and is 6.3 Å thick, with its lowest 50% of atoms held and Al and Ru outermost. In rev-vdW-DF2 its surface energy is 42% above that of the lowest face that was tried, (100), at chemical potentials midway between those of the film's equilibria with its two neighbouring solids.", "dft": "Plane-wave PAW DFT in our DFT code. Each adsorbed fragment and each step was calculated alone on a slab about 11 to 14 Å wide. Learned potentials proposed poses and paths, and rev-vdW-DF2 gave the structures and the adsorbates' harmonic vibrations. r²SCAN+rVV10, optB88-vdW and RPBE are single points on those. optB88-vdW is close kin to rev-vdW-DF2, so their agreement shows little. RPBE has no dispersion, and can leave a molecule unbound on those structures, which acts as a false barrier to its landing, so its kinetics means little for bulky precursors. r²SCAN+rVV10 would make this slab a magnet, so for states with a moment it ran without spin, and rev-vdW-DF2's change with spin was added. ", "network": "The steps were listed by rule: the loss of each ligand, the scissions of small fragments, chosen transfers of H and of ligands, and the ways to volatile products. A step outside that list may be faster. A metal complex or silane that any of our cycles doses is taken only in the pose in which it lands, even where a step makes it on the face. Some have a form that is lower by 0.2 to about 2 eV, so such a step can be far too slow. No step here joins C* to C2*, which can matter. The co-reactant by itself runs on all this cycle's steps, which depend on the precursor's ligands, so its own deposit, and whether growth counts as self-limited, can differ greatly between cycles on one face.", "rates": "Harmonic transition-state theory, on the adsorbates' own modes less a saddle's lowest, with those under 50 cm⁻¹ raised to that, and ideal gases with their full entropy. There's no tunnelling, and equivalent paths count once. Diffusion and a molecule's landing in its adsorbed state are assumed to have no barrier. An atom joins or leaves a solid, with no barrier, as a bare adatom. On a flat face a lone one usually lies well above the solid, so the last ligand may leave more easily at a real step or island. A metal atom can also do so with one of the face's O, as at a kink, and in a further run with one halogen. Either can give etching, which may or may not be real. Where DFT's layers of a compound film's own elements, or of Al or Zn, gather into islands, atoms also pass straight between those and the solids, which can speed etching as well as growth, though a step's values are a lone adatom's. Other atoms first have to leave theirs.", "simulation": "Our own mean-field rate equations, with 15 sites a nm² and nothing fitted to measurements, ran from the clean face for up to 100 cycles. Residues can go on building up for thousands, so even a growth that isn't marked as still changing may later fall, or stop. By-products never return, one with a metal, Si or B but no C or H leaves no faster than its vapour pressure in that functional allows (where it isn't also a reactant, and the calculated solids and 100 Pa of O2 can make it up; RPBE's is often many powers of ten above the others', and can give false etching), and the face keeps its structure. In a cycle, residues stay on top and block the face, and a solid that their chemical potentials favour is only noted. The precursor was also run by itself, on the steps that all its cycles on this face share, and once more with its metal's carbides, nitrides, oxides and phosphides free to grow and one atomic layer of the film within reach. Any carbon of its own can also become graphite, with no barrier, in a third such run, and in no other. In those three its own O, and its N except on a nitride, are crowded as its other fragments are. No other solid has a surface of its own, so the model can miss the growth of an oxide that ends a real window. The cycles ended sooner only where they repeated exactly, or were very slow to integrate. Any others are marked as still changing if their deposit varied by over 5% plus 0.005 atoms a nm² in the last 30, unless they swing. A swing's mean can depend on the time steps. The metal and each calculated compound of the film's two elements can grow, with no barrier to nucleation or to mixing, though a bare metal atom reaches a compound only through its pure solid, and one atomic layer of the earlier film can react in each cycle, or in the whole of a reactant's run by itself. Many windows rest on that depth. Bare foreign adatoms that are under 1e-20 a site name no solid, unless the face also holds islands of them, or bare carbon chains. A gas whose solids weren't calculated is assumed to have another halide's vapour pressure: RuCl3 takes RuI3's. In rev-vdW-DF2 at 300 °C, 37 pairs of one metal's like chlorides, bromides and iodides, of which at least one was under 100 Pa, differed by a mean 0.8 powers of ten (6% of the free energy of vaporisation), and Mo's and Rh's fluorides by up to 4.", "crowding": "A fragment's binding weakens as in DFT's layers of it, or of one with the same two or more atoms other than H, and steeply beyond the densest, which a small cell can make too sharp for a large ligand. Any other, and NH3, is raised by the layer's spreading pressure times its van der Waals footprint, and if it's volatile by at most its binding. Any attraction in DFT's layers is left out, unless single atoms gather into islands. A gas with a calculated vapour pressure counts as volatile above 1e-4 Pa, a sharp switch that can itself start or stop the growth. Only this cycle's own layers lend their curves, so another cycle on this face may crowd the same fragment differently. A molecule that may lie on top of the layer takes almost no room, so one that evaporates slowly can pile up past a layer. A metal complex's saddle is raised as its reactants are, and any other by the mean of its two sides. There are no hydrogen bonds between unlike species, so NH3 and H2O are hindered too much. In 5678 of our rev-vdW-DF2 calculations of a fragment or a saddle in a layer of another, made after this rule was chosen, the mean rise was 0.52 eV, and 0.80 eV by this rule, whose mean error was 0.50 eV (77% of the rises' mean size). 40% of those layers were of O, CO, Cl or F, and 75% on pure metals. A full layer can jam, since a step's products need their whole size in it, which can give a false lack of growth. Growth can be very sensitive to those sizes: making one residue 7% smaller cut one cycle's a hundredfold, and giving fragments that differ only in H their own sizes, in place of one, moved some onsets by over 200 K, in several functionals alike. The model also assumes that H crowds only H, that bare metal atoms crowd only each other, that a co-reactant's own O, N, halogen, Si, B, Al or Zn species crowd only each other (but for O beside a halide or oxide precursor), and that all the rest crowd each other. In DFT's layers those groups do crowd each other. The assumption stands in for a real layer's defects and for reactions on top of it, so the groups' amounts can add up to more than a real face holds. One further run has a single group."}, "checks_against_measurements": ["This model missed our pass mark against published processes (70% of each outcome right, and temperatures within 50 K, better than guessing their median and 75% in order). So did an earlier version, whose cases guided its changes. It ran at its own doses, on flat faces, and is fitted to no case, but wasn't built blind to any. Growth counted, self-limited or not, at any temperature that the paper tried, unless one foreign solid stayed favoured. The figures are rev-vdW-DF2's. Its new cases are too few for a pass. Of 6 processes that grew the metal, it grew it in 3, but all of those are just old cases with one more dose. In 6 that grew an oxide or a nitride, it grew no metal, but nothing else either. For 7 precursors, its temperatures of decomposition were a mean 219 K from the published ones (42% of the absolute temperature; +162 K with its sign), or 120 K (23%; +40 K) if their carbon can become graphite, against 85 K for guessing their median. Many of the published ones are only upper bounds, and one is disputed. On the old cases, which are no test of the changes, it grew the metal in 19 of the 24 that did (RPBE in 4, and rev-vdW-DF2 in 2 if every adsorbate crowds every other), and wrongly in 3 of the 11 that didn't. It was off by 78 K (16%; +58 K) in 18 lowest reported temperatures of growth, against 47 K for guessing, and by 267 K (50%; +255 K) in 8 of decomposition, or 126 K (24%; +37 K) with graphite, against 86 K. Temperatures outside 50 to 650 °C count as those ends, and without graphite 9 of the 15 precursors didn't decompose below 650 °C. Most of the processes that grew the metal burn the ligands of Ru, Rh or Ir, and none confirms the model's growth from a chloride, or of a silicide or an aluminide.", "The model also missed our pass mark on published processes for Co, Cu, Ni, Pt, W and four nitrides, with no silicide or aluminide among them. They were listed beforehand, but the model was then changed after runs on closely related cycles, and a few weren't calculated. In rev-vdW-DF2 it grew the metal in 13 of 15 that did (7 if every adsorbate crowds every other, and 4 in RPBE), though two of those were only a Cu precursor's own decomposition. The count stayed at 13 until more of nitrogen's steps were added, which made it 14, but that came after these results had been seen, so the gain is no test. It grew the metal in just 2 of 12 more that had been set aside as poorer tests. It grew a conducting nitride in 2 of 10 that did, and only from 450 °C. Of 28 that gave an oxide, another nitride or nothing, it wrongly grew the conductor in 11 (4 with that crowding), and nothing in 14. With O₂ or O₃ as the only co-reactant, all 12 processes of Co, Cu, Ni and W really gave oxides, but it gave the metal in 7. It was off by a mean 122 K (23% of the absolute temperature; +89 K with its sign) in 11 lowest reported temperatures of growth, most of all on the nitrides, against 79 K for guessing their median. In 11 temperatures of decomposition, many only bounds and none on Cu or Ni, it was off by 264 K (51%; +264 K), or 135 K (26%; +84 K) with graphite, against 66 K. Those figures count as 650 °C the 2 that didn't grow below that, and the 7 that didn't decompose (1 with graphite).", "Against the tabulated enthalpies of 26 whole reactions of 12 precursors (halides, carbonyls and RuO₄), for each molecule of precursor, the mean absolute error was 1.57 eV (47% of the mean size) in rev-vdW-DF2, 1.59 (47%) in r²SCAN+rVV10, 1.94 (57%) in optB88-vdW and 1.76 (52%) in RPBE. Every one was too far uphill in every method, so the methods' spread doesn't show this error. VASP repeated three of them in all but RPBE, and was a further 0.05 to 0.36 eV uphill (2% to 13% of the error). In rev-vdW-DF2, 93 differences between them of over 0.3 eV (5.1 on average) were 15% off, and 95% had the right sign. So rev-vdW-DF2 missed our pass mark (0.5 eV and 15%). For 3 that burn two precursors' ligands, the mean absolute error was 5.53 eV (8.9% of the mean size) in rev-vdW-DF2, 4.46 (7.1%) in r²SCAN+rVV10, 5.67 (9.1%) in optB88-vdW and 4.88 (7.8%) in RPBE. So rev-vdW-DF2 missed our pass mark (the same).", "Against 15 barriers of small molecules on Ru, Rh, Ir and NiAl, derived from measurements (three are those of functionals that match molecular beams, one of them RPBE), the mean absolute error was 0.41 eV (46% of the mean size) in rev-vdW-DF2, 0.50 (55%) in r²SCAN+rVV10, 0.35 (39%) in optB88-vdW and 0.16 (18%) in RPBE. On average rev-vdW-DF2 put the 7 from the gas 0.56 eV (77%) too low, the 5 splittings on the surface 0.29 eV (31%) too low and the 3 recombinations 0.28 eV (22%) too high. In rev-vdW-DF2, 29 differences between them of over 0.2 eV (0.87 on average) were 58% off, and 86% had the right sign. So rev-vdW-DF2 missed our pass mark (0.2 eV and 25%, with differences under 50% off and 85% right in sign). RPBE met it. Trends between faces are barely tested. No measured case had a halogen, a precursor or a large ligand, or was on Mo or a silicide.", "Against 9 binding energies of H, O and small molecules on Ru, Rh and Ir, derived from measurements, the mean absolute error was 0.33 eV (29% of the mean size) in rev-vdW-DF2, 0.49 (43%) in r²SCAN+rVV10, 0.33 (29%) in optB88-vdW and 0.29 (25%) in RPBE. In rev-vdW-DF2, all of them were too strong. RPBE's error is mostly that of NH₃ and two alkanes, which it binds too weakly or not at all. In rev-vdW-DF2, 7 differences between them of over 0.2 eV (0.61 on average) were 25% off, and 100% had the right sign. So rev-vdW-DF2 missed our pass mark (0.2 eV and 25%, with differences under 50% off and 85% right in sign). Trends between faces are barely tested. No measured case had a halogen, a precursor or a large ligand, or was on Mo or a compound."], "this_network": {"fragments": 47, "steps": {"with a saddle": 62, "with no saddle on their lowest proposed path": 5, "with an estimated top": 4, "dropped, since a fragment of theirs falls apart by itself": 2, "left out for want of a value": 2}, "layers": 11, "left_out": ["Al(CH3)3* + RuCl4* → Al(CH3)3Cl* + RuCl3*", "Al(CH3)3Cl* + RuCl3* → Al(CH3)2Cl* + Ru(CH3)Cl3*"]}, "how_steps_are_given": "Each functional's list is the reaction energy and the barrier (electronic, in eV), and log10 of the rate constant per second at 200, 300 and 400 °C. All are for the bare face, and count from reactants that lie apart, so crowding changes them. A rate is the constant times each reactant's coverage, and a landing's is for one site at its dose's pressure. The bonds and the prefactor are rev-vdW-DF2's, and the prefactor goes with the electronic barrier at 300 °C. The lists of fastest steps rank only scissions, chosen transfers and desorption, and not additions or most other reverse steps, which may be faster.", "cycle": {"simulation": "rev-vdW-DF2's at 200 °C", "outcome": "self-limited growth; a dose converts or removes nearly all of the main solid within reach, so the amounts may depend on that assumed depth", "its last cycle's balance for each Ru atom, to two figures, without traces but with side reactions, which an endless supply of gas can make huge": "0.92 RuCl4(g) + 3 Al(CH3)3(g) → 0.36 Ru2Al3(s) + 0.27 RuAl(s) + 0.22 Al(CH3)2Cl(g) + 0.18 Al(CH3)Cl2(g) + AlCl3(g) + 0.17 AlHCl2(g) + 0.85 C2H4(g) + 3.1 C2H2(g) + 6.9 H2(g) + 0.28 CH4(g)", "doubt": "For its gases to leave at 200 °C, the model's crowding has to weaken their binding: C2H2's by at least 1.4 eV. On a real face they may stay, or react in another way.", "route": "One closed route along that cycle's net flows, for one unit of Ru2Al3. Others run beside it, so its net reaction needn't be the balance. On balance this route takes up no H2.", "net": {"reaction": "2 RuCl4(g) + 17/3 Al(CH3)3(g) → Ru2Al3(s) + 8/3 AlCl3(g) + 17/2 C2H2(g) + 17 H2(g)", "electronic energy, and free energy at 200, 300 and 400 °C with each gas at 1 bar, in eV": {"rev-vdW-DF2": [11.69, -2.37, -4.62, -6.92], "r²SCAN+rVV10": [13.56, -0.5, -2.76, -5.05], "optB88-vdW": [11.86, -2.21, -4.46, -6.75], "RPBE": [12.1, -1.96, -4.22, -6.51]}, "agreement": "The functionals agree on the sign at 300 °C, where they differ by up to 1.86 eV, or 46% of its mean size.", "by_other_methods": {"about": "Enthalpy at 298 K, partly from measurement. The gases and the solid's free atoms are in each method, in Gaussians, with rev-vdW-DF2's vibrations. The atoms condense by their elements' measured enthalpies of sublimation (CRC Handbook, 2000), and a compound forms from its elements in rev-vdW-DF2. It has no spin–orbit coupling, whose lowering of a heavy atom would put deposition further downhill. No rate or simulation uses it. Against the tabulated enthalpies of 12 reductions of gaseous halides and oxides by H₂, the mean absolute error was 0.46 eV (20% of the mean size) in ωB97M-V, 0.55 (23%) in ωB97M(2) and 0.35 (15%) in CCSD(T). So ωB97M-V missed our pass mark (0.5 eV and 15%). On the 26 reactions by which the slabs' methods were checked, the mean absolute error was 0.72 eV (21% of the mean size) in ωB97M-V, 0.85 (25%) in ωB97M(2) and 0.32 (9.4%) in CCSD(T). On the 3 that burn ligands, the mean absolute error was 1.68 eV (2.7% of the mean size) in ωB97M-V, 1.68 (2.7%) in ωB97M(2) and 0.32 (2.1%) in CCSD(T) (on the 1 that gave a value). No scored case had Rh or Ir.", "enthalpy_at_25_°C_eV": {"CCSD(T)": 6.09, "ωB97M-V": 7.77, "ωB97M(2)": 7.95}}}, "doses": [{"dose": "RuCl4", "sum": "8/9 Ru2Al3(s) + 2 RuCl4(g) → 34/9 Ru(s) + 8/3 AlCl3(g)", "steps": [{"step": "RuCl4(g) → RuCl4*", "times": "2", "rev-vdW-DF2": [-5.91, 0.0, 3.7, 3.7, 3.6], "r²SCAN+rVV10": [-6.32, 0.0, 3.3, 3.7, 3.6], "optB88-vdW": [-5.86, 0.0, 3.7, 3.7, 3.6], "RPBE": [-4.04, 0.0, 3.7, 3.7, 3.6]}, {"step": "1/3 Ru2Al3(s) → 2/3 Ru(s) + Al*", "times": "8/3", "reaction_energy_eV": {"rev-vdW-DF2": 0.24, "r²SCAN+rVV10": 0.4, "optB88-vdW": 0.22, "RPBE": 0.49}}, {"step": "RuCl4* + Al* → RuCl3* + AlCl*", "times": "2", "rev-vdW-DF2": [-0.03, 0.63, 7.2, 8.3, 9.1], "r²SCAN+rVV10": [-0.06, 0.66, 6.9, 8.1, 8.9], "optB88-vdW": [0.0, 0.68, 6.7, 7.9, 8.8], "RPBE": [-0.3, 0.8, 5.3, 6.8, 7.8], "bonds_at_the_saddle": "Ru–Cl 2.66 Å, Cl–Al 2.54 Å", "log10_prefactor": 13.8}, {"step": "RuCl3* → RuCl2* + Cl*", "times": "2", "rev-vdW-DF2": [-0.45, 0.12, 11.4, 11.6, 11.7], "r²SCAN+rVV10": [-0.44, 0.17, 10.9, 11.2, 11.4], "optB88-vdW": [-0.47, 0.1, 11.6, 11.8, 11.9], "RPBE": [-0.59, 0.05, 12.2, 12.3, 12.3], "bonds_at_the_saddle": "Ru–Cl 3.06 Å", "log10_prefactor": 12.7}, {"step": "RuCl2* → RuCl* + Cl*", "times": "2", "rev-vdW-DF2": [-0.27, 0.41, 8.0, 8.8, 9.3], "r²SCAN+rVV10": [-0.23, 0.38, 8.4, 9.1, 9.6], "optB88-vdW": [-0.25, 0.41, 8.1, 8.8, 9.4], "RPBE": [-0.36, 0.39, 8.3, 9.0, 9.5], "bonds_at_the_saddle": "Ru–Cl 3.33 Å", "log10_prefactor": 12.4}, {"step": "RuCl* → Ru* + Cl*", "times": "2", "rev-vdW-DF2": [0.26, 0.54, 6.6, 7.6, 8.3], "r²SCAN+rVV10": [0.22, 0.55, 6.5, 7.6, 8.3], "optB88-vdW": [0.29, 0.55, 6.6, 7.6, 8.3], "RPBE": [0.52, 0.76, 4.3, 5.7, 6.7], "bonds_at_the_saddle": "Ru–Cl 2.88 Å", "log10_prefactor": 12.4}, {"step": "Al* + Cl* → AlCl*", "times": "2/3", "rev-vdW-DF2": [-0.32, 0.32, 9.6, 10.2, 10.6], "r²SCAN+rVV10": [-0.36, 0.41, 8.7, 9.4, 10.0], "optB88-vdW": [-0.38, 0.27, 10.1, 10.6, 11.0], "RPBE": [-0.73, 0.2, 10.9, 11.2, 11.5], "bonds_at_the_saddle": "Al–Cl 2.44 Å", "log10_prefactor": 13.0}, {"step": "AlCl* + Cl* → AlCl2*", "times": "8/3", "rev-vdW-DF2": [0.18, 0.29, 9.5, 10.1, 10.5], "r²SCAN+rVV10": [0.18, 0.31, 9.4, 9.9, 10.3], "optB88-vdW": [0.12, 0.26, 9.9, 10.4, 10.7], "RPBE": [0.07, 0.24, 10.1, 10.6, 10.9], "bonds_at_the_saddle": "Al–Cl 2.61 Å", "log10_prefactor": 12.6}, {"step": "AlCl2* + Cl* → AlCl3*, with no saddle by assumption", "times": "8/3", "note": "Many starts of AlCl3* fell apart as they relaxed on the learned potential PET-MAD, so the simulation lets it split and rejoin with no saddle, beside any path that has one. DFT didn't test that.", "reaction_energy_eV": {"rev-vdW-DF2": 0.0, "r²SCAN+rVV10": -0.04, "optB88-vdW": -0.06, "RPBE": -0.02}}, {"step": "AlCl3* → AlCl3(g)", "times": "8/3", "rev-vdW-DF2": [2.3, 2.3, -7.3, -3.2, -0.4], "r²SCAN+rVV10": [2.6, 2.6, -10.5, -5.9, -2.7], "optB88-vdW": [2.28, 2.28, -7.1, -3.1, -0.3], "RPBE": [1.22, 1.22, 4.2, 6.3, 7.7], "log10_prefactor": 17.0}, {"step": "Ru* → Ru(s)", "times": "2", "reaction_energy_eV": {"rev-vdW-DF2": -1.53, "r²SCAN+rVV10": -1.58, "optB88-vdW": -1.46, "RPBE": -1.42}}]}, {"dose": "Al(CH3)3", "sum": "34/9 Ru(s) + 17/3 Al(CH3)3(g) → 17/9 Ru2Al3(s) + 17/2 C2H2(g) + 17 H2(g)", "steps": [{"step": "Al(CH3)3(g) → Al(CH3)3*", "times": "17/3", "rev-vdW-DF2": [-1.85, 0.0, 5.0, 4.9, 4.9], "r²SCAN+rVV10": [-2.16, 0.0, 5.0, 4.9, 4.9], "optB88-vdW": [-1.77, 0.0, 5.0, 4.9, 4.9], "RPBE": [-0.73, 0.0, 5.0, 4.9, 4.8]}, {"step": "Al(CH3)3* → Al(CH3)2* + CH3*", "times": "17/3", "note": "In DFT further bonds parted beyond its top.", "rev-vdW-DF2": [-0.37, 0.09, 11.5, 11.6, 11.7], "r²SCAN+rVV10": [-0.41, 0.11, 11.2, 11.4, 11.5], "optB88-vdW": [-0.26, 0.11, 11.2, 11.4, 11.5], "RPBE": [-0.27, 0.11, 11.2, 11.4, 11.5], "bonds_at_the_saddle": "Al–C 2.38 Å", "log10_prefactor": 12.4}, {"step": "Al(CH3)2* → Al(CH3)* + CH3*", "times": "17/3", "note": "Its lowest proposed path had no saddle. Any further barrier is the height of a pose on that path over the lowest one.", "rev-vdW-DF2": [-0.22, 0.0, 12.2, 12.2, 12.2], "r²SCAN+rVV10": [-0.26, 0.0, 12.2, 12.2, 12.2], "optB88-vdW": [-0.15, 0.0, 12.2, 12.2, 12.2], "RPBE": [-0.13, 0.0, 12.2, 12.2, 12.2], "log10_prefactor": 12.2}, {"step": "Al(CH3)* → Al* + CH3*", "times": "17/3", "rev-vdW-DF2": [0.32, 0.88, 2.7, 4.2, 5.3], "r²SCAN+rVV10": [0.33, 0.97, 1.7, 3.4, 4.7], "optB88-vdW": [0.43, 0.94, 2.0, 3.7, 4.9], "RPBE": [0.76, 1.21, -0.9, 1.3, 2.9], "bonds_at_the_saddle": "Al–C 2.45 Å", "log10_prefactor": 12.0}, {"step": "CH3* → CH2* + H*", "times": "17", "rev-vdW-DF2": [-0.27, 0.3, 10.8, 11.2, 11.5], "r²SCAN+rVV10": [-0.37, 0.31, 10.6, 11.1, 11.4], "optB88-vdW": [-0.24, 0.33, 10.4, 10.9, 11.2], "RPBE": [-0.24, 0.32, 10.6, 11.1, 11.4], "bonds_at_the_saddle": "C–H 1.59 Å", "log10_prefactor": 13.8}, {"step": "CH2* → CH* + H*", "times": "17", "rev-vdW-DF2": [-0.67, 0.2, 11.9, 12.1, 12.3], "r²SCAN+rVV10": [-0.82, 0.18, 12.1, 12.3, 12.4], "optB88-vdW": [-0.6, 0.26, 11.2, 11.5, 11.8], "RPBE": [-0.61, 0.24, 11.5, 11.7, 12.0], "bonds_at_the_saddle": "C–H 1.40 Å", "log10_prefactor": 13.9}, {"step": "2/3 Ru(s) + Al* → 1/3 Ru2Al3(s)", "times": "17/3", "reaction_energy_eV": {"rev-vdW-DF2": -0.24, "r²SCAN+rVV10": -0.4, "optB88-vdW": -0.22, "RPBE": -0.49}}, {"step": "2 CH* → C2H2*", "times": "17/2", "rev-vdW-DF2": [0.08, 1.38, -2.6, 0.0, 1.8], "r²SCAN+rVV10": [0.22, 1.51, -4.0, -1.2, 0.8], "optB88-vdW": [0.03, 1.34, -2.1, 0.4, 2.2], "RPBE": [0.1, 1.41, -2.9, -0.3, 1.6], "bonds_at_the_saddle": "C–C 2.08 Å", "log10_prefactor": 12.1}, {"step": "C2H2* → C2H2(g)", "times": "17/2", "rev-vdW-DF2": [3.19, 3.19, -16.3, -10.5, -6.4], "r²SCAN+rVV10": [3.51, 3.51, -19.8, -13.3, -8.8], "optB88-vdW": [3.03, 3.03, -14.6, -9.1, -5.2], "RPBE": [2.44, 2.44, -8.3, -3.9, -0.8], "log10_prefactor": 17.6}, {"step": "2 H* → H2*, with no saddle by assumption", "times": "17", "note": "Many starts of H2* fell apart as they relaxed on the learned potential PET-MAD, so the simulation lets it split and rejoin with no saddle, beside any path that has one. DFT didn't test that.", "reaction_energy_eV": {"rev-vdW-DF2": 0.52, "r²SCAN+rVV10": 0.66, "optB88-vdW": 0.5, "RPBE": 0.49}}, {"step": "H2* → H2(g)", "times": "17", "rev-vdW-DF2": [0.78, 0.78, 6.4, 7.8, 8.7], "r²SCAN+rVV10": [0.94, 0.94, 4.7, 6.4, 7.5], "optB88-vdW": [0.69, 0.69, 7.4, 8.6, 9.4], "RPBE": [0.56, 0.56, 8.7, 9.7, 10.4], "log10_prefactor": 14.7}]}]}, "competing_reactions": {"fastest_steps_of_each_reactant_and_ligand": {"RuCl4*": [{"step": "RuCl4* → RuCl3* + Cl*", "rev-vdW-DF2": [0.3, 0.51, 7.7, 8.6, 9.2], "r²SCAN+rVV10": [0.3, 0.47, 8.0, 8.9, 9.5], "optB88-vdW": [0.38, 0.5, 7.7, 8.6, 9.3], "RPBE": [0.44, 0.5, 7.8, 8.7, 9.3], "bonds_at_the_saddle": "Ru–Cl 3.01 Å", "log10_prefactor": 13.0}, {"step": "RuCl4* + Al* → RuCl3* + AlCl*", "values": "as above"}, {"step": "RuCl4* + Al(CH3)2* → Al(CH3)2Cl* + RuCl3*", "rev-vdW-DF2": [0.39, 0.56, 6.6, 7.7, 8.4], "r²SCAN+rVV10": [0.4, 0.54, 6.9, 7.9, 8.6], "optB88-vdW": [0.4, 0.56, 6.6, 7.7, 8.4], "RPBE": [0.45, 0.85, 3.5, 5.1, 6.2], "bonds_at_the_saddle": "Ru–Cl 2.81 Å, Al–Cl 2.48 Å", "log10_prefactor": 12.6}, {"step": "RuCl4* → RuCl4(g)", "rev-vdW-DF2": [5.91, 5.91, -43.6, -32.8, -25.3], "r²SCAN+rVV10": [6.32, 6.32, -48.0, -36.4, -28.3], "optB88-vdW": [5.86, 5.86, -43.0, -32.4, -24.9], "RPBE": [4.04, 4.04, -23.7, -16.4, -11.3], "log10_prefactor": 19.1}], "Al(CH3)3*": [{"step": "Al(CH3)3* → Al(CH3)2* + CH3*", "values": "as above"}, {"step": "Al(CH3)3* → Al(CH3)3(g)", "rev-vdW-DF2": [1.85, 1.85, -0.7, 2.6, 4.9], "r²SCAN+rVV10": [2.16, 2.16, -4.0, -0.2, 2.5], "optB88-vdW": [1.77, 1.77, 0.2, 3.3, 5.5], "RPBE": [0.73, 0.73, 11.3, 12.5, 13.1], "log10_prefactor": 18.9}], "H2*": [{"step": "H2* → 2 H*", "rev-vdW-DF2": [-0.52, 0.02, 13.0, 13.1, 13.1], "r²SCAN+rVV10": [-0.66, 0.01, 13.0, 13.1, 13.1], "optB88-vdW": [-0.5, 0.03, 13.0, 13.1, 13.1], "RPBE": [-0.49, 0.02, 13.0, 13.1, 13.1], "bonds_at_the_saddle": "H–H 1.18 Å", "log10_prefactor": 13.2}, {"step": "H2* → H2(g)", "values": "as above"}], "CH3*": [{"step": "CH3* → CH2* + H*", "values": "as above"}, {"step": "CH3* → CH3(g)", "rev-vdW-DF2": [2.2, 2.2, -6.2, -2.2, 0.5], "r²SCAN+rVV10": [2.17, 2.17, -5.8, -1.9, 0.8], "optB88-vdW": [2.08, 2.08, -4.8, -1.1, 1.5], "RPBE": [1.58, 1.58, 0.4, 3.2, 5.2], "log10_prefactor": 17.1}]}, "the_precursor_alone": {"about": "One dose and purge of the precursor on the clean face at 400 °C, in rev-vdW-DF2's simulation.", "gases_given_off_less_taken_up_per_nm2": {"Cl2(g)": 24, "RuCl4(g)": -20, "AlCl3(g)": 7.5, "RuCl3(g)": 0.031}, "left_on_each_nm2": {"Cl*": 8.1}, "doubt": "For its gases to leave at 400 °C, the model's crowding has to weaken their binding: Cl2's by at least 2.3 eV. On a real face they may stay, or react in another way.", "one_of_its_routes": "RuCl4(g) → Ru(s) + 2 Cl2(g)", "steps": [{"step": "RuCl4(g) → RuCl4*", "values": "as above"}, {"step": "RuCl4* → RuCl3* + Cl*", "values": "as above"}, {"step": "RuCl3* → RuCl2* + Cl*", "values": "as above"}, {"step": "RuCl2* → RuCl* + Cl*", "values": "as above"}, {"step": "RuCl* → Ru* + Cl*", "values": "as above"}, {"step": "2 Cl* → Cl2(g)", "times": "2", "note": "No minimum was found for Cl2*, whose pieces stand for it.", "rev-vdW-DF2": [4.57, 4.57, -32.3, -24.0, -18.1], "r²SCAN+rVV10": [5.01, 5.01, -37.1, -27.9, -21.5], "optB88-vdW": [4.54, 4.54, -32.1, -23.8, -18.0], "RPBE": [3.67, 3.67, -22.8, -16.1, -11.4], "log10_prefactor": 16.2}, {"step": "Ru* → Ru(s)", "values": "as above"}]}, "by_thermodynamics": {"about": "Each reactant's most favourable overall reaction by itself or with the film, whatever its rate, among the calculated solids and this network's gases, by rev-vdW-DF2's free energy at 300 °C.", "RuCl4": {"reaction": "4/3 RuAl(s) + RuCl4(g) → 4/3 AlCl3(s) + 7/3 Ru(s)", "electronic energy, and free energy at 200, 300 and 400 °C with each gas at 1 bar, in eV": {"rev-vdW-DF2": [-5.93, -4.76, -4.53, -4.3], "r²SCAN+rVV10": [-6.05, -4.88, -4.65, -4.42], "optB88-vdW": [-6.16, -4.99, -4.76, -4.54], "RPBE": [-4.02, -2.85, -2.62, -2.4]}, "agreement": "The functionals agree on the sign at 300 °C, where they differ by up to 2.14 eV, or 52% of its mean size."}, "Al(CH3)3": {"reaction": "2 RuAl(s) + Al(CH3)3(g) → Ru2Al3(s) + 3/4 C(s) + 9/4 CH4(g)", "electronic energy, and free energy at 200, 300 and 400 °C with each gas at 1 bar, in eV": {"rev-vdW-DF2": [-2.11, -2.4, -2.47, -2.52], "r²SCAN+rVV10": [-2.29, -2.58, -2.64, -2.7], "optB88-vdW": [-1.95, -2.24, -2.3, -2.36], "RPBE": [-1.98, -2.27, -2.34, -2.4]}, "agreement": "The functionals agree on the sign at 300 °C, where they differ by up to 0.34 eV, or 14% of its mean size."}, "H2": "none"}, "decomposition_in_the_gas": {"method": "Single points in Gaussian bases in our DFT code, on PBE0-D3(BJ) structures, for the single steps that a search with the learned potential OrbMol-v2 found likeliest. Saddles have transition-state theory's rates, and bonds that break without one a ceiling, from rejoining at every collision. The rates are for 10 Pa of the vapour in 100 Pa of N2, and are forward ones alone, so less is lost where the products rejoin. Surfaces, chains and routes of several steps aren't counted, and can be far faster. Against 5 measured rates of silanes' and aluminium alkyls' eliminations at high pressure, the rates were off by a mean factor of 18.1 in ωB97M-V, 19.8 in PBE0-D3(BJ) and 86.0 in r²SCAN-D4. As free-energy barriers, in ωB97M-V, 8 differences between them of over 0.2 eV (0.68 on average) were 29% off, and 100% had the right sign. So ωB97M-V missed our pass mark (tenfold, with differences under 50% off and 85% right in sign). No transition metal's rate was checked, nor the slowing at low pressure. These rates aren't in the simulation.", "RuCl4": {"fastest_at_400_°C": "RuCl4 → RuCl3 + Cl", "doubts": ["Some of these results are doubtful; see the notes after them."], "log10 of a ceiling on the calculated channels' forward rate per second at 200, 300 and 400 °C": {"ωB97M-V": [-10.2, -6.2, -3.5], "PBE0-D3(BJ)": [-10.6, -6.5, -3.8], "r²SCAN-D4": [-12.3, -7.9, -4.9], "ωB97M(2)": [-12.5, -8.1, -5.0], "CCSD(T)": [-9.8, -5.9, -3.2]}, "notes_on_the_results": {"doubts": ["The fastest channel, RuCl4 → RuCl3 + Cl, needs a change of spin, so its real rate may be lower by many powers of ten."]}}, "Al(CH3)3": {"fastest_at_400_°C": "Al(CH3)3 → Al(CH3)2 + CH3", "log10 of a ceiling on the calculated channels' forward rate per second at 200, 300 and 400 °C": {"ωB97M-V": [-21.6, -14.8, -9.9], "PBE0-D3(BJ)": [-18.9, -12.6, -8.1], "r²SCAN-D4": [-17.6, -11.4, -7.1], "ωB97M(2)": [-21.1, -14.3, -9.6], "CCSD(T)": [-20.3, -13.7, -9.0]}}, "H2": {"fastest_at_400_°C": "H2 → 2 H", "log10 of a ceiling on the calculated channels' forward rate per second at 200, 300 and 400 °C": {"ωB97M-V": [-39.8, -31.6, -25.8], "PBE0-D3(BJ)": [-38.0, -30.1, -24.5], "r²SCAN-D4": [-39.4, -31.3, -25.6], "ωB97M(2)": [-39.8, -31.6, -25.8], "CCSD(T)": [-40.2, -31.9, -26.1]}}}}, "simulated_growth": {"about": "Simulated every 25 °C. Growth is the metal's atoms a nm² in the last cycle, and counts from 0.15. It's unlimited, as in chemical vapour deposition, if it's over 30 or if a dose of the precursor by itself still deposits over a quarter as much after 200 to 1,900 s of it, on the shared steps, which lack any traps or routes that this cycle's add. That deposit may then still be changing, by tenfold or more. What one reactant deposits otherwise is named at about that share, and etching is a net loss of the metal. Such rates assume an endless supply of gas. Self-limited growth needn't be saturated, since the cycle may clear the residues that stop a reactant by itself. A window is where growth is self-limited, the metal's share of the deposit is within 9 at.% of the film's, the precursor doesn't go on depositing with its residues, and no foreign solid is named. One is named only if it's favoured at the end of every dose (in unlimited growth, of the precursor's), among the elements and the incomplete set of compounds, nearly all binary, that were calculated. The face also has to hold over one atom a nm² of each of its foreign elements, even if only in whole ligands, so a solid may be favoured within a window too. Of several, the one that gains most for each of its atoms is named, though another may be more stable. Where the cycles swing, and no solid passes that test in all of them, one that passes it in over half of them is named. All four functionals put every checked deposition from a halide, a carbonyl or RuO4 too far uphill, by about half of its enthalpy's mean size, so a lack of growth, or etching, may be false even where they agree.", "doubt": "Any metal from the precursor by itself grows at this compound face's rates, though it would soon cover the face, so such growth may be false. No calculated solid limits how fast AlHCl2 can leave, so that volatility is assumed. RuCl3 (which is assumed to be as volatile as RuI3) leaves as fast as its vapour pressure in the model allows at 400 to 600 °C in rev-vdW-DF2; 350 to 600 °C in r²SCAN+rVV10; 425 to 650 °C in optB88-vdW. That rate is an upper bound, and the pressure can be several powers of ten off, so any etching, onset or end of growth there is unsure. Each functional takes free RuCl4 at its own lowest spin, with 0 unpaired electrons in rev-vdW-DF2, but 4 in r²SCAN+rVV10. On the face they all began from rev-vdW-DF2's spin, so one that favours another may bind it too weakly, by up to several tenths of an eV. In rev-vdW-DF2 at 200 °C more of the metal goes into Ru2Al3 than into RuAl. It counts as the film because the whole deposit is within 9 at.% of its composition. At 75 °C in optB88-vdW, where no growth is given, Ru starts to deposit within 200 more cycles, though perhaps not as the pure film. A functional was run so long at one temperature at most, so growth may start late at others too. At 50 °C in RPBE the cycles don't settle, but swing, and their mean is given. Such swings need the model's uniform layer, and may not be real. In rev-vdW-DF2 at 150 to 400 °C a dose converts or removes nearly all of the main solid in the one layer within reach, so with a deeper reach it might go on. Whether rev-vdW-DF2 has a window rests on which adsorbates are assumed to crowd each other.", "rev-vdW-DF2": {"outcomes": {"50 °C": "self-limited growth, off the film's composition", "75 °C": "no growth of RuAl", "100 to 125 °C": "self-limited growth, off the film's composition", "150 °C": "self-limited growth, off the film's composition; a dose converts or removes nearly all of the main solid within reach, so the amounts may depend on that assumed depth", "175 to 200 °C": "self-limited growth; a dose converts or removes nearly all of the main solid within reach, so the amounts may depend on that assumed depth", "225 to 300 °C": "self-limited growth, off the film's composition; a dose converts or removes nearly all of the main solid within reach, so the amounts may depend on that assumed depth", "325 °C": "the cycles deposit an excess of the co-reactant's metal, off the film's composition; a dose converts or removes nearly all of the main solid within reach, so the amounts may depend on that assumed depth", "350 °C": "the cycles deposit an excess of the co-reactant's metal, off the film's composition, with solid C favoured; a dose converts or removes nearly all of the main solid within reach, so the amounts may depend on that assumed depth", "375 °C": "the cycles deposit an excess of the co-reactant's metal, off the film's composition, with solid C favoured; a dose converts or removes nearly all of the main solid within reach, so the amounts may depend on that assumed depth; the co-reactant by itself, from the clean face, goes on depositing its own metal", "400 to 450 °C": "unlimited growth, off the film's composition, with solid C favoured; a dose converts or removes nearly all of the main solid within reach, so the amounts may depend on that assumed depth; the co-reactant by itself, from the clean face, goes on depositing its own metal", "475 to 650 °C": "unlimited growth, off the film's composition, with solid C favoured; the co-reactant by itself, from the clean face, goes on depositing its own metal"}, "°C": [100, 150, 200, 250, 300, 350, 400], "Ru in a cycle": [1.1, 8.3, 17, 24, 25, 26, 35], "Al in a cycle": [0, 4.1, 24, 48, 54, 68, 130], "Ru from the precursor alone": [0, 0, 0.011, 0.28, 1.5, 2.7, 12], "atoms from Al(CH3)3 alone, in one dose after a long exposure of the clean face": [0, 0, 0.028, 0.054, 0.55, 4.3, 24], "still_changing_in_the_last_cycle": "50 to 75 °C"}, "r²SCAN+rVV10": {"outcomes": {"50 °C": "no growth of RuAl, with solid AlCl3 favoured", "75 °C": "self-limited growth, off the film's composition", "100 °C": "no growth of RuAl", "125 to 175 °C": "self-limited growth, off the film's composition", "200 °C": "self-limited growth, off the film's composition; a dose converts or removes nearly all of the main solid within reach, so the amounts may depend on that assumed depth", "225 °C": "self-limited growth; a dose converts or removes nearly all of the main solid within reach, so the amounts may depend on that assumed depth", "250 to 325 °C": "self-limited growth, off the film's composition; a dose converts or removes nearly all of the main solid within reach, so the amounts may depend on that assumed depth", "350 to 375 °C": "the cycles deposit an excess of the co-reactant's metal, off the film's composition; a dose converts or removes nearly all of the main solid within reach, so the amounts may depend on that assumed depth", "400 to 650 °C": "the cycles deposit an excess of the co-reactant's metal, off the film's composition; a dose converts or removes nearly all of the main solid within reach, so the amounts may depend on that assumed depth; the co-reactant by itself, from the clean face, goes on depositing its own metal"}, "°C": [100, 150, 200, 250, 300, 350, 400], "Ru in a cycle": [0.022, 3.6, 8.7, 18, 24, 25, 26], "Al in a cycle": [-0.018, 0, 4.8, 28, 49, 56, 75], "Ru from the precursor alone": [0, 0, 0, 0.013, 0.14, 0.82, 1.1], "atoms from Al(CH3)3 alone, in one dose after a long exposure of the clean face": [0, 0.021, 0, 0.023, 0.14, 1.2, 7.5], "still_changing_in_the_last_cycle": "125 °C", "where_the_layer_swings_from_cycle_to_cycle_so_that_the_last_ones'_mean_is_given": "75, 150 and 275 °C", "at_50_°C_where_the_cycles_give_no_growth": {"left_on_each_nm2": {"H*": 8.0, "RuCl4*": 4.1, "AlCl3*": 1.3, "AlH2Cl*": 0.86}, "most_limiting_step": "RuCl4* → RuCl4(g), in the dose and purge of Al(CH3)3. Its barrier on the bare face is 6.32 eV. Made ten times faster both ways, it raises the growth a few cycles later from 0.027 to 0.056, the most of 21 tried that pile up no residue. Over the last 20 of 200 more cycles the mean growth is 0.038 with that haste, and 0.019 without."}}, "optB88-vdW": {"outcomes": {"50 to 75 °C": "no growth of RuAl", "100 °C": "self-limited growth, off the film's composition", "125 °C": "self-limited growth, off the film's composition, with solid C favoured", "150 to 200 °C": "self-limited growth; a dose converts or removes nearly all of the main solid within reach, so the amounts may depend on that assumed depth", "225 to 300 °C": "self-limited growth, off the film's composition; a dose converts or removes nearly all of the main solid within reach, so the amounts may depend on that assumed depth", "325 °C": "self-limited growth, off the film's composition, with solid C favoured; a dose converts or removes nearly all of the main solid within reach, so the amounts may depend on that assumed depth", "350 to 375 °C": "the cycles deposit an excess of the co-reactant's metal, off the film's composition, with solid C favoured; a dose converts or removes nearly all of the main solid within reach, so the amounts may depend on that assumed depth", "400 °C": "unlimited growth, off the film's composition, with solid C favoured; a dose converts or removes nearly all of the main solid within reach, so the amounts may depend on that assumed depth", "425 to 475 °C": "unlimited growth, off the film's composition, with solid C favoured; a dose converts or removes nearly all of the main solid within reach, so the amounts may depend on that assumed depth; the co-reactant by itself, from the clean face, goes on depositing its own metal", "500 to 650 °C": "unlimited growth, off the film's composition, with solid C favoured; the co-reactant by itself, from the clean face, goes on depositing its own metal"}, "°C": [100, 150, 200, 250, 300, 350, 400], "Ru in a cycle": [3.7, 9.8, 18, 22, 24, 24, 30], "Al in a cycle": [0, 8.9, 24, 45, 50, 56, 90], "Ru from the precursor alone": [0, 0, 0.008, 0.19, 1.3, 2.2, 8.2], "atoms from Al(CH3)3 alone, in one dose after a long exposure of the clean face": [0.009, 0, 0.0074, 0.017, 0.1, 0.88, 5.4], "where_the_layer_swings_from_cycle_to_cycle_so_that_the_last_ones'_mean_is_given": "100 °C", "at_75_°C_where_the_cycles_give_no_growth": {"left_on_each_nm2": {"H*": 7.8, "AlH2(CH3)*": 6.3, "RuCl4*": 3.7, "AlH(CH3)*": 1.2}, "Ru in a cycle, as the mean of the last 20 of 200 more": 0.49, "most_limiting_step": "None was confirmed. Making AlH(CH3)* + CH3* → AlH(CH3)2* ten times faster both ways raises the growth a few cycles later from 0.011 to 1.5, the most of 2 tried that pile up no residue, but that gain fades. Over the last 20 of 200 more cycles the mean growth is 0.31 with that haste, and 0.49 without. No other step was followed so long."}}, "RPBE": {"outcomes": {"50 °C": "self-limited growth, off the film's composition", "75 to 100 °C": "self-limited growth, off the film's composition, with solid C favoured", "125 °C": "self-limited growth, off the film's composition", "150 to 250 °C": "self-limited growth, off the film's composition, with solid C favoured", "275 to 300 °C": "self-limited growth, with solid C favoured; a dose converts or removes nearly all of the main solid within reach, so the amounts may depend on that assumed depth", "325 to 450 °C": "self-limited growth, off the film's composition, with solid C favoured; a dose converts or removes nearly all of the main solid within reach, so the amounts may depend on that assumed depth", "475 °C": "the cycles deposit an excess of the co-reactant's metal, off the film's composition, with solid C favoured; a dose converts or removes nearly all of the main solid within reach, so the amounts may depend on that assumed depth", "500 to 525 °C": "unlimited growth, off the film's composition, with solid C favoured; a dose converts or removes nearly all of the main solid within reach, so the amounts may depend on that assumed depth", "550 to 650 °C": "unlimited growth, off the film's composition, with solid C favoured"}, "°C": [100, 150, 200, 250, 300, 350, 400], "Ru in a cycle": [3.0, 4.5, 4.1, 5.2, 9.6, 15, 18], "Al in a cycle": [0.096, 0.052, 0.31, 1.4, 10, 31, 41], "Ru from the precursor alone": [0, 0, 0, 0, 0, 0, 0.078], "atoms from Al(CH3)3 alone, in one dose after a long exposure of the clean face": [0, 0, 0, 0, 0.025, 0.081, 0.46], "where_the_layer_swings_from_cycle_to_cycle_so_that_the_last_ones'_mean_is_given": "50 °C"}, "rev-vdW-DF2, if every adsorbate crowds every other": {"50 °C": "no growth of RuAl, with solid AlCl3 favoured", "75 to 175 °C": "no growth of RuAl", "200 to 275 °C": "self-limited growth, off the film's composition", "300 to 400 °C": "unlimited growth, off the film's composition", "425 to 650 °C": "unlimited growth, off the film's composition, with solid C favoured"}, "rev-vdW-DF2, if a metal atom can join or leave the film with one halogen, as at a kink": {"50 °C": "self-limited growth, off the film's composition", "75 °C": "no growth of RuAl", "100 to 125 °C": "self-limited growth, off the film's composition", "150 °C": "self-limited growth, off the film's composition; a dose converts or removes nearly all of the main solid within reach, so the amounts may depend on that assumed depth", "175 to 200 °C": "self-limited growth; a dose converts or removes nearly all of the main solid within reach, so the amounts may depend on that assumed depth", "225 to 300 °C": "self-limited growth, off the film's composition; a dose converts or removes nearly all of the main solid within reach, so the amounts may depend on that assumed depth", "325 °C": "the cycles deposit an excess of the co-reactant's metal, off the film's composition; a dose converts or removes nearly all of the main solid within reach, so the amounts may depend on that assumed depth", "350 °C": "the cycles deposit an excess of the co-reactant's metal, off the film's composition, with solid C favoured; a dose converts or removes nearly all of the main solid within reach, so the amounts may depend on that assumed depth", "375 °C": "the cycles deposit an excess of the co-reactant's metal, off the film's composition, with solid C favoured; a dose converts or removes nearly all of the main solid within reach, so the amounts may depend on that assumed depth; the co-reactant by itself, from the clean face, goes on depositing its own metal", "400 to 450 °C": "unlimited growth, off the film's composition, with solid C favoured; a dose converts or removes nearly all of the main solid within reach, so the amounts may depend on that assumed depth; the co-reactant by itself, from the clean face, goes on depositing its own metal", "475 to 650 °C": "unlimited growth, off the film's composition, with solid C favoured; the co-reactant by itself, from the clean face, goes on depositing its own metal"}}, "one_simulated_cycle": {"about": "Cycle 6 of rev-vdW-DF2's simulation at 200 °C, on each nm². Only the largest amounts are given.", "doses": [{"dose": "RuCl4", "gases_given_off_less_taken_up": {"AlCl3(g)": 16, "RuCl4(g)": -16, "C2H2(g)": 6.5, "AlHCl2(g)": 3.0, "H2(g)": 1.7, "[RuCl4]2(g)": -0.7, "CH4(g)": 0.26}, "left_after_its_purge": {"Cl*": 7.2, "AlCl3*": 2.9, "AlCl*": 0.4, "H*": 0.1, "AlCl2*": 0.088}, "change_in_solids": {"Ru(s)": 24, "Ru2Al3(s)": -2.3, "RuAl(s)": -1.7, "RuAl2(s)": -0.056}}, {"dose": "Al(CH3)3", "gases_given_off_less_taken_up": {"H2(g)": 120, "Al(CH3)3(g)": -51, "C2H2(g)": 48, "C2H4(g)": 12, "Al(CH3)2Cl(g)": 3.8, "CH4(g)": 3.6, "Al(CH3)Cl2(g)": 3.0}, "left_after_its_purge": {"Al*": 7.9, "Al(CH3)*": 5.2, "C2H2*": 5.1, "CHC*": 1.6, "AlH(CH3)*": 1.2, "AlCl*": 1.2}, "change_in_solids": {"Ru(s)": -24, "RuAl(s)": 10, "Ru2Al3(s)": 6.5, "RuAl2(s)": 0.2}}, {"dose": "H2", "gases_given_off_less_taken_up": {"C2H4(g)": 3.3, "H2(g)": -2.3, "CH4(g)": 0.93}, "left_after_its_purge": {"Al*": 7.9, "Al(CH3)*": 3.4, "C2H2*": 2.5, "C*": 2.0, "AlCl*": 1.1, "AlH(CH3)*": 0.92}, "change_in_solids": {"RuAl(s)": -4.0, "Ru2Al3(s)": 2.0}}]}, "simulated_window_up_to_400_°C": {"rev-vdW-DF2": "175 to 200 °C", "r²SCAN+rVV10": "225 °C", "optB88-vdW": "150 to 200 °C", "RPBE": "none", "agreement": "The functionals disagree on whether there is one.", "rev-vdW-DF2, if every adsorbate crowds every other": "none", "rev-vdW-DF2, if the steps whose tops weren't found have no barrier": "175 to 200 °C", "rev-vdW-DF2, if a metal atom can join or leave the film with one halogen, as at a kink": "175 to 200 °C", "solids_within_a_cycle": "At 200 °C rev-vdW-DF2 favours solid C after Al(CH3)3, by 1.46 eV an atom; and C after H2, by 0.05 eV an atom. The model keeps such atoms on top, for another dose to remove, so a real film may be less pure, or that solid.", "self-limited growth, without the window's other conditions": {"rev-vdW-DF2": "50 and 100 to 300 °C", "r²SCAN+rVV10": "75 and 125 to 325 °C", "optB88-vdW": "100 to 325 °C", "RPBE": "50 to 400 °C"}}}